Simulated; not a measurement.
{"formula": "LaAgGa", "space_group": "C2/m", "property": "relaxed structure and formation energy", "method": {"name": "r²SCAN", "program": "dft", "known_error": "On alloys and other crystals with few anions or none in our tests, it missed measured formation enthalpies by 0.05 eV per atom and volumes by 1.5% on average. Its competing phases and elements may have used any of our builds. Put on one zero, their energies agreed within 0.13 meV per atom in nine of ten, but about one magnetic run in fifty ended in another state."}, "notes": ["A learned potential took the relaxation's first steps, and DFT finished it. No distortion of lower symmetry was looked for, except any that an order of spins or orbitals brings, so the crystal may be unstable against one.", "The hull is built from a list of measured and predicted phases of these elements, in the same method. Most of those were relaxed by a learned potential and then loosely by DFT, which in a few left the potential's cell as it was.", "In our tests the cohesive energies of 22 transition metals missed by 0.4 eV per atom on average, and a compound carries its elements' errors in proportion.", "The states at the Fermi level are averaged over about 0.1 eV.", "The formation energy is relative to double hcp La, fcc Ag and α-Ga."], "structure": {"cell": {"a": 10.749, "b": 4.712, "c": 7.751, "beta": 133}, "sites": [["La", "4i", 0.0274, 0, 0.2874], ["Ag", "4i", 0.3239, 0, 0.2799], ["Ga", "4i", 0.3436, 0, 0.886]], "relaxed_in": "r²SCAN", "before_relaxation": {"source": "a calculated one from the Alexandria database", "space_group": "C2/m", "cell": {"a": 10.752, "b": 4.749, "c": 7.685, "beta": 132.54}, "sites": [["La", "4i", 0.0308, 0, 0.29], ["Ag", "4i", 0.3252, 0, 0.2759], ["Ga", "4i", 0.3427, 0, 0.8893]]}}, "values": {"formation_energy_eV_per_atom": -0.533, "energy_above_hull_meV_per_atom": 31, "cohesive_energy_eV_per_atom": 3.75, "band_gap_eV": 0.0, "states_at_fermi_level_per_eV_per_atom": 0.56, "unenhanced_sommerfeld_coefficient_mJ_per_K2_per_mol_of_atoms": 1.32, "density_g_per_cm3": 7.32, "volume_Å3_per_atom": 23.92, "magnetic_order": "none", "dimensions_of_bonding": 3, "is_polar": false, "nearest_neighbours_Å": {"Ga–Ga": 2.51, "Ag–Ga": 2.7, "La–Ag": 3.19}, "neighbours": {"La": "6 Ag at 3.19 to 3.47 Å, 6 Ga at 3.22 to 3.44 Å and 1 La at 3.72 Å", "Ag": "3 Ga (2 at 2.70 and 1 at 3.20 Å), 1 Ag at 2.89 Å and 6 La at 3.19 to 3.47 Å", "Ga": "1 Ga at 2.51 Å, 3 Ag (2 at 2.70 and 1 at 3.20 Å) and 6 La at 3.22 to 3.44 Å"}, "lowest_mixture_of_other_formulas": [{"formula": "LaAg2", "space_group": "Imma", "share_of_atoms": 0.5, "formation_energy_eV_per_atom": -0.3, "structure_is_from": "the Materials Project"}, {"formula": "LaGa2", "space_group": "P6/mmm", "share_of_atoms": 0.5, "formation_energy_eV_per_atom": -0.819, "structure_is_from": "the Materials Project"}], "energy_above_that_mixture_meV_per_atom": 27}, "notes_on_the_results": {"notes": ["The crystal lies 31 meV per atom above another structure of this formula, one built by analogy with a form of CeAgGa, in space group Imm2. That structure has a formation energy of −0.565 eV per atom and 23.6 Å³ per atom, and is listed with 6 atoms in its primitive cell. On its own mesh of k-points, that structure's gap is zero in r²SCAN.", "The relaxed crystal is itself among the listed phases, one built by analogy with a form of TbAgGa.", "No lower state came from starting with parallel or opposed spins."]}, "run_times": {"relaxation_and_ground_state": ["The learned potential PET-MAD, first guess at the structure, which DFT may not use (6 atoms): 13 s on 4 vCPUs (AMD EPYC).", "r²SCAN single point, 7 runs (6 atoms): from 13 s (60 k-points, spin-polarised) to 45 s (672 k-points) on 4 vCPUs (Intel Xeon), summing to 3.2 min.", "r²SCAN single point, 4 runs (12 atoms, 128 k-points, spin-polarised, light settings): 7 to 19 s each on 16 vCPUs, summing to 45 s.", "r²SCAN relaxation, 2 runs (6 atoms): 8 s (256 k-points, 6 steps) and 9 s (672 k-points, 4 steps) on 16 vCPUs (AMD EPYC).", "r²SCAN single point with band energies (6 atoms, 320 k-points, bands at 390 k-points): 15 s on 16 vCPUs (Intel Xeon).", "Together these used 34 vCPU-minutes."]}}